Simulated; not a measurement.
{"formula": "MgSeO3", "space_group": "Pnma", "property": "point defect", "of": {"defect": "Cl on O's site", "site": ["O", "8d", 0.1825, 0.0787, 0.3619]}, "method": {"name": "r²SCAN supercell at one k-point, searched from several starting structures in PBEsol, corrected for its size, and set against HSE06's band edges", "program": "VASP 6.6.1, with our DFT code for the band edges and the permittivity, and pydefect 0.10.1 for the correction"}, "notes": ["Charges from +1 to −1 were calculated, in a supercell of 80 atoms whose images lie 10.0 Å apart. There, at one mean-value k-point, away from Γ, VASP relaxed twelve defect structures with PBEsol, and then, with r²SCAN, the best at each charge that the defect held. A relaxation stops, often at its first step in the second functional, once it is predicted to gain under 4 meV more in the first or 8 meV in the second, and that gain is counted. One that runs out of steps may have up to 50 meV left. The size correction (after Kumagai and Oba) uses a static permittivity of 7.2 to 10.6 by axis. Of two sites it is on the one that is lowest at a charge of +1, by 0.55 eV in PBEsol. Its other charges were started only there, and on another site its levels may differ.", "Cl₂ and O₂ are taken as no richer than at 1000 K and 1 bar, and all else is at 0 K.", "The remaining notes are on the crystal's structure and ground state.", "A real form can lie above another if it is made at high pressure or temperature. DFT can also misrank two forms, as r²SCAN puts rutile above anatase, and hcp Co above bcc.", "The gap in r²SCAN is typically 20 to 30% too narrow, by our tests."], "caution": "Some of these results are doubtful; see the notes after them.", "structure": {"cell": {"a": 5.933, "b": 7.663, "c": 5.004}, "sites": [["Mg", "4a", 0, 0, 0], ["Se", "4c", 0.0224, 0.25, 0.4819], ["O", "4c", 0.0691, 0.25, 0.8208], ["O", "8d", 0.1825, 0.0787, 0.3619]], "relaxed_in": "r²SCAN", "starting_structure": "a calculated one from the Materials Project"}, "values": {"host_band_gap_eV": 5.61, "stable_charges": [1, 0, -1], "transition_levels": [{"charges": "+1/0", "above_valence_band_eV": 2.92, "below_conduction_band_eV": 2.69}, {"charges": "0/-1", "above_valence_band_eV": 4.09, "below_conduction_band_eV": 1.52}], "formation_energy_with_fermi_level_at_valence_band_top_eV": {"+1": 0.31, "0": 3.23, "-1": 7.32}, "formation_energy_with_fermi_level_in_mid_gap_eV": 3.11, "growth_for_these_energies": {"favours_the_defect": "most", "chemical_potentials_from_elements_at_0_K_eV": {"Cl": -1.2, "O": -1.36}, "in_equilibrium_with": ["Cl₂ gas at 1000 K and 1 bar", "elemental Se", "solid Mg₃(SeO₃)₂Cl₂ (structure by analogy)"]}, "unpaired_electrons": {"+1": 0, "0": 1, "-1": 0}, "capture_of_a_carrier": {"charge_before": 0, "captures": "hole", "zero_phonon_line_eV": 2.92, "relaxation_energy_eV": 1.12, "mean_phonon_energy_meV": 53, "huang_rhys_factor": 21.1, "classical_barrier_to_nonradiative_capture_eV": 0.72, "emission_peak_if_radiative_eV": 1.8, "emission_width_at_300_K_eV": 0.65}}, "ground_state": {"method": "r²SCAN", "program": "our DFT code", "energy_above_hull_meV_per_atom": 37, "magnetic_order": "none"}, "notes_on_the_results": {"notes": ["Aligned by the mean electrostatic potential, HSE06's valence-band top lies 0.59 eV below r²SCAN's, and its conduction-band bottom 0.39 eV above r²SCAN's, whose gap is 4.63 eV with the supercell's settings. Unless it is said below, a deep level stays put while those edges move, so its depth changes by that edge's shift.", "At a charge of +1, it has 2 Mg at 2.38 Å, 2 Se at 2.45 to 2.87 Å and 3 O at 2.86 to 2.90 Å, where O had 2 Se at 1.73 to 2.90 Å, 2 Mg at 2.09 to 2.19 Å and 3 O at 2.63 to 2.89 Å, and one Se atom has moved 0.7 Å away from the defect's site. At a charge of 0, with one unpaired electron and 59% of the atoms' spin on one Se, it has 2 Mg at 2.32 to 2.34 Å and 1 Se at 2.63 Å, where O had 1 Se at 1.73 Å and 2 Mg at 2.09 to 2.19 Å, and one Se atom has moved 0.8 Å away from the defect's site. At a charge of −1, it has 2 Mg at 2.25 to 2.32 Å and 1 Se at 2.72 Å, where O had 1 Se at 1.73 Å and 2 Mg at 2.09 to 2.19 Å, and lies 0.3 Å off the site, and one Se atom has moved 0.7 Å away from the defect's site.", "At a charge of 0 the defect can capture a hole from the valence-band top, which frees 2.92 eV. The atoms then move, by 3.6 amu^½ Å in mass-weighted distance, and give 1.12 eV to phonons, so the emission peaks at 1.80 eV. Of that relaxation, 0.10 eV is the correction for the cell's size, mostly for the ions' polarisation beyond it. The motion and its forces are only those within the cell. By the forces that set off that motion, the phonons' mean energy is 53 meV, and so the Huang–Rhys factor is 21. That makes the band 0.58 eV wide at half its height in the cold, and 0.65 eV at 300 K. The two states' parabolas cross 0.72 eV up, which is the classical barrier to capture without light. Any error in HSE06's gap passes into these energies. Stiff modes rule the phonons' mean energy, so the Huang–Rhys factor is a lower bound. The hole is taken from its band's edge, though by this method it first traps itself in this crystal, by 0.47 eV, which would lower the zero-phonon line by as much. In our tests in GaN, this method's emission peaks were 0.15 to 0.9 eV too low.", "By this method, the last electron at a charge of −1 is bound hardly more deeply, if at all, than one that traps itself in the perfect crystal, which gains 1.50 eV with its self-interaction avoided. So it may belong or pass to the host, and that charge may not be stable. Only the nearest neighbours are listed, so longer bonds may be left out. HSE06 often makes so wide a gap too narrow, by a few tenths of an eV or, in the widest, by over 2 eV, so levels may lie further from one edge or both than is given, and one just inside the true gap may be missed. The edges' error also passes into the formation energies of charged states, and of those with a shallow or localised carrier.", "The remaining notes are on the crystal's structure and ground state.", "The crystal lies 37 meV per atom above another structure of this formula, one built by analogy with a form of NiSeO₃, in space group C2/c."], "on_the_method": {"known_error": "Twenty donors' levels were 0.15 eV from measured ones on average, but the seven deeper than 0.1 eV were 0.4 off and the worst 1.4; formation energies were 0.5 eV off for Schottky and Frenkel pairs, nearly all in halides, and a like calculation of neutral oxygen vacancies was 0.8 eV off."}}, "run_times": {"this_property": ["Our DFT code, r²SCAN single point (20 atoms, 54 k-points): 10 s on 4 vCPUs (AMD EPYC).", "Our DFT code, HSE06 single point with band energies (20 atoms, 24 k-points, bands at 2 k-points): 53 s on 16 vCPUs (AMD EPYC).", "Our DFT code, r²SCAN single point with band energies (20 atoms, 96 k-points, bands at 4 k-points): 14 s on 4 vCPUs (AMD EPYC).", "Our DFT code, r²SCAN DFPT Γ-point phonons, permittivity and Born charges with their ground state (20 atoms, 54 k-points, further k-points of its own for the field's response): 34 s on 16 vCPUs (AMD EPYC).", "pydefect, finite-size charge corrections, 13 runs: 2 s each on 4 vCPUs (AMD EPYC), summing to 26 s.", "Its runs, timed or not, include those on the perfect crystal, and any on an element, but not those behind its hull of competing phases."]}}